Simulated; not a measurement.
{"formula": "Cs13Nb2In6As10", "space_group": "P-1", "property": "refractive index and optical absorption", "method": {"name": "r²SCAN+rVV10 by independent particles, moved to HSE06's gap, without excitons, local fields, phonons or spin–orbit coupling", "program": "dft", "known_error": "We have no test on magnets, and in our tests on 54 other crystals with direct gaps over 1.2 eV, it missed the refractive index measured below the gap by 3% on average."}, "notes": ["In a magnet one shift for all transitions is crude, and those within an ion's own shell, which colour many such crystals, are missing.", "Spin–orbit coupling, which is left out, may change the gap and this spectrum.", "The onsets share the error of HSE06's gap. We have no test on such magnets, and in our tests on 44 magnetic insulators of 3d metals HSE06 missed the measured gap by 0.7 eV on average.", "Coordinates of k are in the reciprocal axes of the conventional cell.", "The remaining notes are on the crystal's structure and ground state.", "r²SCAN+rVV10 can choose the wrong magnetic order, or give one to a crystal that really has none."], "caution": "Some of these results are doubtful; see the notes after them.", "structure": {"cell": {"a": 9.609, "b": 9.543, "c": 13.946, "alpha": 84.17, "beta": 81.87, "gamma": 65.58}, "sites": [["Cs", "1a", 0, 0, 0], ["Cs", "2i", 0.0081, 0.6287, 0.6419], ["Cs", "2i", 0.1949, 0.5749, 0.9152], ["Cs", "2i", 0.2363, 0.1875, 0.5875], ["Cs", "2i", 0.3456, 0.0788, 0.8845], ["Cs", "2i", 0.4099, 0.3503, 0.1683], ["Cs", "2i", 0.4229, 0.7298, 0.5742], ["Nb", "2i", 0.129, 0.7601, 0.2262], ["In", "2i", 0.1204, 0.9491, 0.4134], ["In", "2i", 0.2269, 0.0666, 0.1715], ["In", "2i", 0.4798, 0.6957, 0.2935], ["As", "2i", 0.0053, 0.6285, 0.1587], ["As", "2i", 0.0492, 0.9605, 0.7448], ["As", "2i", 0.2224, 0.6335, 0.3859], ["As", "2i", 0.3788, 0.0157, 0.3409], ["As", "2i", 0.3584, 0.7568, 0.1113]], "relaxed_in": "r²SCAN+rVV10", "starting_structure": "a measured one from the Crystallography Open Database"}, "values": {"refractive_index_at_long_wavelengths": 2.93, "electronic_permittivity": 8.56, "refractive_index_at_589_nm": 3.3, "refractive_index_at_589_nm_by_polarisation": {"at 38° from c": 2.95, "at 53° from b": 3.15, "at 41° from a": 3.74}, "birefringence_at_long_wavelengths": 0.331, "birefringence_at_589_nm": 0.783, "abbe_number": null, "onset_of_direct_absorption_at_1_per_μm_eV": 0.73, "onset_above_band_gap_eV": 0.3, "onset_of_direct_absorption_at_10_per_μm_eV": 1.84, "direct_absorption_at_589_nm_per_μm": 11, "efficiency_of_an_ideal_solar_cell_0.5_μm_thick_by_direct_absorption_percent": 9.2}, "ground_state": {"method": "r²SCAN+rVV10", "program": "dft", "energy_above_hull_meV_per_atom": 14, "magnetic_order": "ferromagnetic", "kind_of_order_is_decided_in_this_method": false}, "notes_on_the_results": {"notes": ["Every transition is moved up by 0.19 eV, which makes the least direct gap 0.70 eV, as in HSE06. The band gap in HSE06 is 0.43 eV, and without a phonon or the flip of a spin nothing is absorbed between the two.", "The transition across r²SCAN+rVV10's least direct gap, at a point near k = (0.24, 0.09, 0.19), is weak: its Kane energy 2|p|²/m is 0.05 eV, as a mean over polarisations. The first transition at that point whose mean Kane energy is 1 eV or more lies 1.62 eV higher.", "Some polarisation reaches 1 per μm at 0.71 eV, and at 0.83 eV all of them do, a spread of 0.12 eV. The first polarisation lies at 27° from a and the last at 47° from b, 82° apart.", "Up to 8 eV, the mean ε₂, smoothed by 0.1 eV, has peaks of 1.8 at 0.9 eV and 10 at 3.8 eV.", "Light of 589 nm lies above the direct gap, so the index there is the real part of a complex one, which we haven't tested and which can change fast with the wavelength. The mean index rises by 0.3587 from 656 to 486 nm, for an Abbe number of 6.4, which doesn't count, since the crystal absorbs at or near those wavelengths.", "Sunlight (AM1.5G) offers 66.8 mA/cm² above the band gap of 0.43 eV, of which a film 500 nm thick on a mirror, with no reflection at its front, absorbs 56.5 by direct transitions. With only the radiative loss of a perfect absorber with that gap, a film's efficiency would be 9.2%.", "The remaining notes are on the crystal's structure and ground state.", "The magnetic order is undecided, since a rougher run with opposed spins, which are slight within the atomic spheres, ended near or below parallel spins and wasn't followed up.", "In r²SCAN+rVV10, a gap as narrow as this crystal's is often half the real one, or less."]}, "run_times": {"this_property": ["HSE06 single point with band energies, 3 runs (31 atoms, 4 k-points, spin-polarised): from 2.5 min (bands at 9 k-points) to 4.1 min (bands at 14 k-points) on 32 vCPUs (AMD EPYC), summing to 10 min.", "r²SCAN+rVV10 single point with independent-particle optics (31 atoms, 48 k-points, 389 bands, k·p interpolation between the k-points, spin-polarised): 3.4 min on 16 vCPUs (AMD EPYC).", "r²SCAN+rVV10 single point with independent-particle optics (31 atoms, 48 k-points, 1 k-point for the optics, 63 empty bands, spin-polarised): 5.3 min on 16 vCPUs (AMD EPYC).", "Together these used 7.8 vCPU-hours."]}}